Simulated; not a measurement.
{"formula": "PrCu2Si2", "space_group": "I4/mmm", "property": "electric field gradients and quadrupole couplings", "method": {"name": "r²SCAN", "program": "our DFT code", "known_error": "In our tests on 74 crystals, 83 quadrupole couplings of various elements lay typically 10% from the measured ones, and within 25% four times in five, though small ones can be far off."}, "notes": ["The gradients are for atoms at rest. Vzz is the tensor's principal value of largest size. A coupling is the size of eQVzz/h, for the isotope's tabulated quadrupole moment Q (Stone, IAEA, INDC(NDS)-0833, 2021).", "In our tests on five metals of lanthanides with 4f in the core, each relaxed in both codes, our DFT code's and VASP's gradients at atoms other than the lanthanide and Pt differed by up to a quarter, and small ones and their asymmetries by more.", "Any hyperfine field from the 4f moments of Pr is left out.", "The remaining notes are on the crystal's structure and ground state.", "Pr is calculated as trivalent, with its 4f electrons held in the core, so their moment and levels are left out. Its PAW file is pslibrary's, regenerated with an added f projector that was set by agreement with VASP."], "caution": "Some of these results are doubtful; see the notes after them.", "values": {"sites": {"Pr": {"Vzz_1e21_V_per_m2": null}, "Cu": {"Vzz_1e21_V_per_m2": -1.46, "asymmetry": 0.0, "Vzz_axis": "along c", "isotope": "63Cu", "quadrupole_coupling_size_MHz": 7.75, "highest_NQR_line_MHz": 3.87}, "Si": {"Vzz_1e21_V_per_m2": 1.75, "asymmetry": 0.0}}}, "structure": {"cell": {"a": 4.094, "c": 9.901}, "sites": [["Pr", "2a", 0, 0, 0], ["Cu", "4d", 0, 0.5, 0.25], ["Si", "4e", 0, 0, 0.3777]], "relaxed_in": "r²SCAN", "starting_structure": "a calculated one from the Materials Project"}, "ground_state": {"method": "r²SCAN", "program": "our DFT code", "energy_above_hull_meV_per_atom": 0, "magnetic_order_without_4f_moments": "none"}, "notes_on_the_results": {"notes": ["In 10²¹ V/m², Vzz comes out as +2.15 (asymmetry 0.00) at Pr. That isn't given as a value, since the 4f electrons are frozen as a round shell, which leaves out their own gradient.", "By Löwdin's projections, Cu's d orbitals hold 9.69 electrons, and dxy + dx²−y² − (dxz + dyz)/2 − dz² is +0.02, with z along the axis of Vzz. These counts move charge from anions to cations, so they compare only between sites with like neighbours, and to about 0.03 electron. A positive imbalance makes Vzz more positive, but uneven p orbitals, which aren't counted, often outweigh it.", "At Si, a coarser mesh of k-points may change the gradient by up to a quarter, or by 0.04 × 10²¹ V/m² where it is small.", "The remaining notes are on the crystal's structure and ground state.", "Learned potentials relaxed some other structures of this formula and put them higher, and DFT didn't calculate them, so one may still be lower."]}, "run_times": {"this_property": ["Our DFT code, r²SCAN single point with electric field gradients, 2 runs (5 atoms): 17 s (2,304 k-points) and 30 s (4,800 k-points) on 4 vCPUs (AMD EPYC).", "Our DFT code, r²SCAN single point (5 atoms, 1,125 k-points): 11 s on 4 vCPUs (AMD EPYC).", "Together these used 3.9 vCPU-minutes."]}}